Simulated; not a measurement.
{"formula": "CsH2PO4", "space_group": "P2_1/m", "property": "the elastic constants, and the bulk, shear and Young's moduli, in a hybrid", "method": {"name": "small strains in a hybrid, starting from the crystal as relaxed in HSEsol", "program": "dft", "run_in": "HSEsol", "as_run": ["The DFT code strained the relaxed crystal in HSEsol. Its stresses are corrected for a coarse k-mesh by runs of r²SCAN."], "by_quantity": ["bulk modulus: HSEsol, Hill's mean"], "in_general": "The crystal is strained slightly along each independent direction, in the hybrid that relaxed it and its own magnetic order. Each cell's atoms are relaxed on a coarse k-mesh, and r²SCAN's change of stress on a fine one corrects for that, except in a magnetic or correlated insulator, or where a strain nearly closes r²SCAN's gap. The moduli are Hill's means at 0 K. The DFT code relaxes the crystal and each strained cell's atoms, and gives the stresses. Our own scripts combine them and fit the constants.", "caveats": ["In the real crystal, the H of each of the shortest hydrogen bonds lies in one of two places at random. Here it lies midway between them."]}, "notes": ["The DFT code strained the relaxed crystal in HSEsol. Its stresses are corrected for a coarse k-mesh by runs of r²SCAN."], "caution": "Some of these results are doubtful; see the notes after them.", "structure": {"cell": {"a": 4.871, "b": 6.272, "c": 7.962, "beta": 109.81}, "sites": [["Cs", "2e", 0.4579, 0.25, 0.734], ["H", "2a", 0, 0, 0], ["H", "2e", 0.6781, 0.25, 0.3487], ["P", "2e", 0.0354, 0.25, 0.2334], ["O", "2e", 0.3597, 0.25, 0.324], ["O", "2e", 0.8981, 0.25, 0.385], ["O", "4f", 0.0782, 0.549, 0.879]], "relaxed_in": "HSEsol", "starting_structure": "a calculated one from the Materials Project"}, "values": {"bulk_modulus_in_GPa": 25, "shear_modulus_in_GPa": 11, "Young's_modulus_in_GPa": 29}, "notes_on_the_results": {"notes": ["Elastic constants in GPa (atoms relaxed under strains of about 1%, x along a and y in the plane of a and b): C₁₁ = 100, C₁₂ = 10.5, C₁₃ = 11.0, C₂₂ = 33.1, C₂₃ = 16.3, C₃₃ = 34.4, C₄₄ = 11.0, C₅₅ = 6.0, C₆₆ = 6.8, C₁₅ = 3.8, C₂₅ = 0.1, C₃₅ = 3.0, C₄₆ = −2.2.", "A polycrystal, by Hill's mean: bulk modulus 24.8 GPa, shear modulus 11.0 GPa, Young's modulus 28.7 GPa, Poisson's ratio 0.31. The crystal is so anisotropic that the mean is only a rough guide, since Reuss's and Voigt's bounds put the shear modulus between 8.5 and 13.4 GPa.", "Held at the hybrid's lattice and not its own, and with its atoms relaxed, r²SCAN gives a bulk modulus of 26.6 GPa and a shear modulus of 11.4 GPa."]}, "run_times": {"this_calculation": ["r²SCAN relaxation in a fixed cell for the elastic constants, 9 runs (16 atoms, 90 k-points): from 10 s (8 steps) to 23 s (7 steps) on 16 vCPUs, summing to 2.2 min.", "HSEsol relaxation in a fixed cell for the elastic constants, 8 runs (16 atoms, 16 k-points): from 97 s to 6.8 min (both of those: 7 steps) on 16 vCPUs, summing to 27 min.", "r²SCAN single point for the elastic constants, 12 runs (16 atoms): from 4 s (16 k-points) to 7 s (90 k-points) on 4 vCPUs (AMD EPYC), summing to 60 s.", "r²SCAN single point for the elastic constants, 4 runs (16 atoms, 90 k-points): 6 to 8 s each on 16 vCPUs (AMD EPYC), summing to 28 s.", "Together these used 8.0 vCPU-hours."]}}